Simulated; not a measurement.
{"formula": "Sr2RhO4", "space_group": "I4/mmm", "property": "surface energy and work function", "of": {"face": "(1 0 1)", "termination": "half a plane of O, with Sr at 0.54 Å beneath it as cut"}, "method": {"name": "r²SCAN on a slab", "program": "dft", "known_error": "In our r²SCAN tests on four faces of Fe and Ni, work functions were 0.25 to 1.0 eV too low, and Fe's mean surface energy matched measurement; other magnets' are untested."}, "notes": ["The slab was started in the crystal's magnetic order, and no other was tried at the face.", "The surface stress is rough: in our test on one face of a metal, it went from 0.8 to 1.9 N/m with the mesh and the thickness.", "The moments are sizes, for each element's outermost atoms, however deep those lie. Each is within a sphere whose radius is about 0.4 of its atom's shortest bond, so a change in that bond at the face changes the value by that alone.", "The cut leaves half of one plane on each side, and a face that ends in a whole plane can have very different values.", "The cut breaks 31.1 Sr–O (2.68 to 2.76 Å) and 3.9 Rh–O (1.94 Å) bonds per nm², for the two new faces together.", "The slab is bare and stoichiometric. A learned potential (PET-OMat) chose its cut and starting positions, from which r²SCAN relaxed it, with its middle held. A reconstruction may have been missed, and no other thickness was tried.", "The remaining notes are on the crystal's structure and ground state.", "A real form can lie above another if it is made at high pressure or temperature. DFT can also misrank two forms, as r²SCAN puts rutile above anatase, and hcp Co above bcc.", "Without a U, r²SCAN can turn an insulating oxide or halide with moments into a metal.", "r²SCAN can give a metal moments that are too large, or that the real one lacks, and can choose the wrong order."], "caution": "Some of these results are doubtful; see the notes after them.", "values": {"surface_energy_J_per_m2": 1.28, "work_function_eV": 3.37, "tensile_surface_stress_averaged_over_directions_N_per_m": 0.9, "outer_atoms_move_out_from_slab_middle_A": {"O": -0.04}, "moment_within_spheres_of_topmost_atoms_μB": {"Rh": {"least": 0.71, "greatest": 1.08}}, "their_moment_within_spheres_in_the_crystal_μB": {"Rh": 0.6}}, "structure": {"cell": {"a": 3.889, "c": 12.643}, "sites": [["Sr", "4e", 0, 0, 0.3545], ["Rh", "2a", 0, 0, 0], ["O", "4c", 0, 0.5, 0], ["O", "4e", 0, 0, 0.162]], "relaxed_in": "r²SCAN", "starting_structure": "a calculated one from the Materials Project", "slab": {"atoms": 42, "thickness_A": 11.2, "surface_cell": {"a": 6.89, "b": 7.78, "gamma": 73.6}}}, "ground_state": {"method": "r²SCAN", "program": "dft", "energy_above_hull_meV_per_atom": 12, "magnetic_order": "ferromagnetic", "kind_of_order_is_decided_in_this_method": false}, "notes_on_the_results": {"notes": ["Relaxed in a learned potential, the crystal itself gains a little by distorting, which may have lowered this surface energy by up to 0.07 J/m².", "Another cut of this face gives 1.33 J/m², as the mean of its two sides.", "Another cut of this face gives 1.26 J/m², as the mean of its two sides.", "Another cut of this face gives 1.32 J/m², as the mean of its two sides.", "The remaining notes are on the crystal's structure and ground state.", "The crystal lies 12 meV per atom above another structure of this formula, one from the Materials Project in space group I4_1/acd.", "The magnetic order is undecided, since the lowest states are too close to rank with confidence.", "The ground state leaves out spin–orbit coupling, which is strong on Rh, and can change or remove the moments, and with them the order and any gap."]}, "run_times": {"this_property": ["The learned potential PET-OMat, first guess at the structure, which DFT may not use (7 atoms): 7 s on 4 vCPUs (Intel Xeon).", "The learned potential PET-OMat, screening and relaxations of candidate slabs, 3 runs (at most 96 atoms): from 56 s (1 face) to 7.7 min (13 faces) on 16 vCPUs (AMD EPYC), summing to 10 min.", "r²SCAN relaxation in a fixed cell (14 atoms, 100 k-points, spin-polarised, cell with vacuum, 4 steps): 31 s on 4 vCPUs (Intel Xeon 6975P-C).", "r²SCAN relaxation in a fixed cell, 5 runs (spin-polarised, cell with vacuum): from 77 s (21 atoms, 60 k-points, 6 steps) to 8.3 min (42 atoms, 30 k-points, 11 steps) on 16 vCPUs (AMD EPYC), summing to 22 min.", "r²SCAN single point, 8 runs (spin-polarised): from 16 s (14 atoms, 196 k-points, cell with vacuum) to 4.3 min (42 atoms, 56 k-points, cell with vacuum) on 16 vCPUs (AMD EPYC), summing to 18 min.", "r²SCAN single point, 2 runs (spin-polarised): 61 s (7 atoms, 2,156 k-points) and 3.7 min (14 atoms, 1,008 k-points) on 4 vCPUs.", "Together these used 14 vCPU-hours.", "These runs were for 6 cuts of its faces together."]}}